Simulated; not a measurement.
{"formula": "Sr3ScCrO6", "space_group": "R-3c", "property": "electric field gradients and quadrupole couplings", "method": {"name": "r²SCAN+U (U = 1 eV on Cr)", "program": "dft", "known_error": "In our tests on 74 crystals, none a known magnet or with a U, 83 quadrupole couplings lay typically 10% from the measured ones, but small ones can be far off, and in four salts with nearly degenerate d orbitals Fe's Mössbauer splittings were mostly 1.6 to 3 times too large."}, "notes": ["The gradients are for atoms at rest. Vzz is the tensor's principal value of largest size. A coupling is the size of eQVzz/h, for the isotope's tabulated quadrupole moment Q (Stone, IAEA, INDC(NDS)-0833, 2021).", "The gradients are those of the magnetic state, whose order, uneven filling of the orbitals or slight distortion can give a site a gradient or an asymmetry that the structure's symmetry forbids. Where it makes a site's atoms differ, the largest is given. An NQR line leaves out the hyperfine field of that order, which would split it.", "The remaining notes are on the crystal's structure and ground state.", "In our tests on oxides, the gap in r²SCAN with a U missed measured ones by 0.5 eV on average, and was about as often too wide as too narrow.", "r²SCAN+U can choose the wrong magnetic order, or give one to a crystal that really has none."], "values": {"sites": {"Sr": {"Vzz_1e21_V_per_m2": 5.28, "asymmetry": 0.2, "isotope": "87Sr", "quadrupole_coupling_size_MHz": 38.9, "highest_NQR_line_MHz": 6.47}, "Sc": {"Vzz_1e21_V_per_m2": -6.16, "asymmetry": 0.0, "Vzz_axis": "along c", "isotope": "45Sc", "quadrupole_coupling_size_MHz": 32.8, "highest_NQR_line_MHz": 7.02}, "Cr": {"Vzz_1e21_V_per_m2": -0.93, "asymmetry": 0.0, "isotope": "53Cr", "quadrupole_coupling_size_MHz": 3.37, "highest_NQR_line_MHz": 1.69}, "O": {"Vzz_1e21_V_per_m2": 2.44, "asymmetry": 0.36, "isotope": "17O", "quadrupole_coupling_size_MHz": 1.51, "highest_NQR_line_MHz": 0.442}}}, "structure": {"cell": {"a": 9.695, "c": 10.925}, "sites": [["Sr", "18e", 0.366, 0, 0.25], ["Sc", "6a", 0, 0, 0.25], ["Cr", "6b", 0, 0, 0], ["O", "36f", 0.0195, 0.1699, 0.3846]], "relaxed_in": "r²SCAN+U (U = 1 eV on Cr)", "starting_structure": "a calculated one from the Materials Cloud three-dimensional crystals database, as copied in the data set Massive Atomic Diversity"}, "ground_state": {"method": "r²SCAN+U", "program": "dft", "energy_above_hull_meV_per_atom": 0, "magnetic_order": "antiferromagnetic"}, "run_times": {"this_property": ["r²SCAN+U single point with electric field gradients (22 atoms, 128 k-points, spin-polarised): 16 s on 16 vCPUs (AMD EPYC)."]}}